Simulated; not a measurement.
{"formula": "Ni2CoPdTe6", "space_group": "R3", "property": "orbital make-up of the electronic states", "method": {"name": "r²SCAN, with Löwdin's projections of the states", "program": "our DFT code", "known_error": "In our tests on 61 crystals, our DFT code and VASP agreed within 0.05 eV on a centre and 1 point on a share nine times in ten, but another choice of orbitals often changes a share by 10 to 60% of itself, and typically moves a centre by 0.1 eV, or by 0.3 for an early metal's d and 0.7 for a metal's p."}, "notes": ["Our DFT code projects the states on free atoms' orbitals, made orthogonal by Löwdin's method, and our own script averages over energy, so counts and shares are approximate.", "A shell's centre is the mean energy of the middle 80% of its filled states, over all its element's atoms, and its marks are the means around their 10% and 90% points. Its count includes its share of the bonds, so a formally empty shell has one too.", "Energies are from the Fermi level, and states are counted down to −12 eV, or −17 for Te 5s and Te 5p. A shell may have gaps between its marks, so its centre is a mean and needn't be a level. Weight in a distant band can pull a mark far out, and the centre too.", "Densities of states are of both spins, and are converged to about 5%, except beside narrow peaks and in dips. Those at the Fermi level are averaged over about 0.1 eV, so beside a steep edge they take in its tail.", "The rest of the states lies in shells that aren't named, such as most elements' outer s, or in no orbital, as between the atoms. Most metals' empty p shells aren't projected on, so their neighbours' counts and shares take in part of that weight.", "These states are calculated without spin–orbit coupling, which would split Te 5p."], "caution": "The crystal's structure or ground state is in some doubt; see the notes after the results.", "structure": {"cell": {"a": 6.701, "c": 17.109}, "sites": [["Ni", "3a", 0, 0, 0], ["Ni", "3a", 0, 0, 0.495], ["Co", "3a", 0, 0, 0.6925], ["Pd", "3a", 0, 0, 0.1942], ["Te", "9b", 0.0009, 0.3172, 0.0914], ["Te", "9b", 0.0267, 0.652, 0.2631]], "relaxed_in": "r²SCAN", "starting_structure": "a calculated one from the Alexandria database"}, "values": {"filled_shells": {"Ni 3d": {"electrons_per_atom": 8.9, "centre_eV": -2.24, "lower_mark_eV": -3.8, "upper_mark_eV": -1.0}, "Co 3d": {"electrons_per_atom": 8.0, "centre_eV": -1.84, "lower_mark_eV": -3.8, "upper_mark_eV": -0.7}, "Pd 4d": {"electrons_per_atom": 9.2, "centre_eV": -3.71, "lower_mark_eV": -5.4, "upper_mark_eV": -2.1}, "Te 5s": {"electrons_per_atom": 1.9, "centre_eV": -11.84, "lower_mark_eV": -13.1, "upper_mark_eV": -7.5}, "Te 5p": {"electrons_per_atom": 4.2, "centre_eV": -3.65, "lower_mark_eV": -6.1, "upper_mark_eV": -0.9}}, "states_at_the_fermi_level_per_eV_per_atom": 0.55, "mean_states_per_eV_per_atom_in_ranges_from_the_fermi_level": {"−1.5 to 0 eV": 0.76, "−0.3 to 0 eV": 0.59, "0 to 0.3 eV": 0.52, "0 to 1.5 eV": 0.6}, "shares_at_the_fermi_level_percent": {"Te 5p": 50, "Ni 3d": 22, "Co 3d": 13, "Pd 4d": 6, "Te 5s": 4, "the rest": 4}, "states_at_the_fermi_level_per_eV_per_atom_of_its_element": {"Ni 3d": 0.61, "Co 3d": 0.72, "Pd 4d": 0.36, "Te 5s": 0.039, "Te 5p": 0.46}}, "ground_state": {"method": "r²SCAN", "program": "our DFT code", "energy_above_hull_meV_per_atom": 74, "magnetic_order": "antiferromagnetic"}, "notes_on_the_results": {"notes": ["Within 1.5 eV of the Fermi level the density of states, per eV and atom and averaged over about 0.1 eV, is highest (1.20) at the lower end of that range. Within 1.5 eV of the Fermi level it is lowest (0.51) at +0.20 eV.", "The remaining notes are on the crystal's structure and ground state.", "DFT often gives a metal weak moments that the real one lacks, so this one's may not be real."]}, "run_times": {"this_property": ["Our DFT code, r²SCAN single point with density of states (20 atoms, 6×6×6 k-mesh, 12×12×12 k-mesh for the density of states, spin-polarised): 13 min on 16 vCPUs (Intel Xeon)."]}}